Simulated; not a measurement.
{"formula": "FeNi2ZnN", "space_group": "P4/mmm", "property": "optical response and colour of a metal", "method": {"name": "r²SCAN", "program": "dft", "known_error": "In our tests on 21 metals, its reflectance near 633 nm missed the measured one by 4 percentage points in the median, but by 19 to 28 in copper, TiN and AuAl₂, and in an earlier test by 38 in VN."}, "notes": ["The spectrum is that of independent particles, without local fields or spin–orbit coupling. The free electrons' damping isn't calculated, but taken as 0.1 eV. The transitions between bands are smeared by 0.1 eV, and their lifetimes, which would smooth peaks and dips, are left out.", "A reflectance is a flat surface's at normal incidence, and the colour is that of its mirror reflection in daylight. They and ε are means over polarisations. The film is free-standing and has that mean ε, and the sunlight is AM1.5G. The sphere is far smaller than the wavelength, and a value for a range is a mean over photon energy. The dip is the lowest clear local minimum from 390 to 750 nm, and its place is only rough.", "These are the figures of the magnetic order that is given, and can change much with that order. The plasma energy and colour can be far off if the moments are false.", "The lowest plasmon is taken as the first energy at which ε₁ rises through zero with an ε₂ under 2, or under 5 if that zero is sharp. The strongest peak of energy loss can lie far higher. Over 8 eV ε₁ often grazes zero, so the plasmon can be many eV wide, and another zero could have counted. Its energy hasn't been tested against measurement.", "The remaining notes are on the crystal's structure and ground state.", "r²SCAN can give a metal moments that are too large, or that the real one lacks, and can choose the wrong order."], "structure": {"cell": {"a": 3.76, "c": 3.751}, "sites": [["Fe", "1a", 0, 0, 0], ["Ni", "2e", 0, 0.5, 0.5], ["Zn", "1c", 0.5, 0.5, 0], ["N", "1b", 0, 0, 0.5]], "relaxed_in": "r²SCAN", "starting_structure": "a calculated one from the Alexandria database"}, "values": {"unscreened_plasma_energy_of_free_electrons_eV": 3.13, "least_unscreened_plasma_energy_over_polarisations_eV": 2.71, "polarisation_of_plasmon_and_onset": "across c", "lowest_plasmon_eV": 13.62, "interband_onset_eV": null, "reflectance_percent": {"450 nm": 37, "550 nm": 41, "633 nm": 45, "650 nm": 47}, "permittivity_at_633_nm": {"ε1": 1.4, "ε2": 13}, "dip_in_reflectance": {"wavelength_nm": 470, "reflectance_percent": 35}, "interband_ε2": {"0.5 eV": 28, "0.75 eV": 22, "1 eV": 21, "1.25 eV": 24, "1.5 eV": 22, "2 eV": 13, "3 eV": 11, "5 eV": 13}, "colour_CIELAB": {"L*": 70, "a*": 3, "b*": 5, "C*": 6}, "sunlight_absorbed_by_an_opaque_piece_percent": 51, "daylight_through_a_10_nm_film_percent": 37, "width_of_hyperbolic_range_eV": 0.0, "absorption_of_a_small_sphere_in_water_um2_per_um3": {"400 to 700 nm": 16, "700 to 1350 nm": 6.6}, "mean_interband_ε2_from_800_to_2500_nm": 23}, "ground_state": {"method": "r²SCAN", "program": "dft", "energy_above_hull_meV_per_atom": 21, "magnetic_order": "antiferromagnetic"}, "notes_on_the_results": {"notes": ["The free electrons' plasma energy is 3.13 eV (3.3 across c and 2.7 along c). The plasmon is given for light polarised across c, where the crystal conducts best. That polarisation's ε₁ first rises through zero at 1.21 eV, but with an ε₂ of 19 that is too damped to count as a plasmon. The lowest zero that is sharp, or has little loss, is the plasmon at 13.62 eV.", "Up to 8 eV, the mean ε₂ of the transitions between bands has a local peak of 13 at 5.0 eV. For light polarised across c, the ε₂ of the transitions between bands is already over 1 at 0.3 eV, the lowest energy that is looked at, so no onset is given. A clear window, in which it stays under 1 just above the plasmon, is looked for only where the plasmon lies under 5 eV.", "At 633 nm, by axis, ε is 2.4 + 13i across c and −0.76 + 15i along c. Depending on the polarisation, it reflects 43% across c and 50% along c, a contrast of 7 points.", "Between 0.5 and 5 eV, a small sphere of it in water absorbs with its most prominent peak at 2.56 eV, where its cross-section for each volume is 19 μm² per μm³ and ε is 2.8 + 9.9i for the polarisation that absorbs most. By 5 eV that cross-section has risen further, to 37. The sphere's plasmon needs ε₁ near −3.5 and a small ε₂.", "From 1.52 eV to 2.23 eV, ε₁ is negative for one polarisation and positive for another, and that is the widest of several such stretches. But to count as hyperbolic it has to be larger in size than ε₂ in both, and no such range is 0.05 eV wide. Within that stretch it comes nearest at 1.68 eV, where ε is 4.5 + 13i across c and −9.4 + 24i along c."]}, "run_times": {"this_property": ["r²SCAN single point with independent-particle optics (10 atoms, 800 k-points, 400-point k-mesh for the optics, 136 bands, k·p interpolation between the k-points, spin-polarised): 1.9 min on 4 vCPUs (AMD EPYC)."]}}